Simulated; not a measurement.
{"formula": "CaPt3", "space_group": "R-3m", "property": "orbital make-up of the electronic states", "method": {"name": "r²SCAN, with Löwdin's projections of the states", "program": "our DFT code", "known_error": "In our tests on 61 crystals, our DFT code and VASP agreed within 0.05 eV on a centre and 1 point on a share nine times in ten, but another choice of orbitals often changes a share by 10 to 60% of itself, and typically moves a centre by 0.1 eV, or by 0.3 for an early metal's d and 0.7 for a metal's p."}, "notes": ["Our DFT code projects the states on free atoms' orbitals, made orthogonal by Löwdin's method, and our own script averages over energy, so counts and shares are approximate.", "A shell's centre is the mean energy of the middle 80% of its filled states, over all its element's atoms, and its marks are the means around their 10% and 90% points. Its count includes its share of the bonds, so a formally empty shell has one too.", "Energies are from the Fermi level, and states are counted down to −12 eV. A shell may have gaps between its marks, so its centre is a mean and needn't be a level. Weight in a distant band can pull a mark far out, and the centre too.", "Densities of states are of both spins, and are converged to about 5%, except beside narrow peaks and in dips. Those at the Fermi level are averaged over about 0.1 eV, so beside a steep edge they take in its tail.", "The rest of the states lies in shells that aren't named, such as most elements' outer s, or in no orbital, as between the atoms. Most metals' empty p shells aren't projected on, so their neighbours' counts and shares take in part of that weight.", "The empty d shell of Ca is projected on for the shares, and not for the counts.", "The d shell of Ca is wide enough to take in part of the neighbours' states, so its weight at the Fermi level can be too high.", "These states are calculated without spin–orbit coupling, which would split Pt 5d."], "structure": {"cell": {"a": 5.373, "c": 26.43}, "sites": [["Ca", "3a", 0, 0, 0], ["Ca", "6c", 0, 0, 0.1409], ["Pt", "3b", 0, 0, 0.5], ["Pt", "6c", 0, 0, 0.3322], ["Pt", "18h", 0.1653, 0.8347, 0.249]], "relaxed_in": "r²SCAN", "starting_structure": "a calculated one from the Open Quantum Materials Database"}, "values": {"filled_shells": {"Pt 5d": {"electrons_per_atom": 9.1, "centre_eV": -3.31, "lower_mark_eV": -5.6, "upper_mark_eV": -1.1}}, "states_at_the_fermi_level_per_eV_per_atom": 0.52, "mean_states_per_eV_per_atom_in_ranges_from_the_fermi_level": {"−1.5 to 0 eV": 0.88, "−0.3 to 0 eV": 0.49, "0 to 0.3 eV": 0.56, "0 to 1.5 eV": 0.43}, "shares_at_the_fermi_level_percent": {"Pt 5d": 78, "Ca 3d": 5, "the rest": 17}, "states_at_the_fermi_level_per_eV_per_atom_of_its_element": {"Ca 3d": 0.097, "Pt 5d": 0.54}}, "ground_state": {"method": "r²SCAN", "program": "our DFT code", "energy_above_hull_meV_per_atom": 0, "magnetic_order": "none"}, "notes_on_the_results": {"notes": ["Within 1.5 eV of the Fermi level the density of states, per eV and atom and averaged over about 0.1 eV, is highest (1.48) at −1.30 eV. Within 1.5 eV of the Fermi level it is lowest (0.27) at +1.05 eV."]}, "run_times": {"this_property": ["Our DFT code, r²SCAN single point with density of states, 2 runs (12 atoms, 8×8×8 k-mesh, 14×14×14 k-mesh for the density of states): 38 to 48 s each on 16 vCPUs (AMD EPYC).", "Of these, the runs added for the analysis of the shells (methods run: r²SCAN) used 10 vCPU-minutes.", "Of these, the runs added for the analysis of the Fermi level (methods run: r²SCAN) used 13 vCPU-minutes.", "A calculation may also rest on runs that weren't added for it."]}}